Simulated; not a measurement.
{"formula": "HoIr", "space_group": "Pm-3m", "property": "a calculation that gave no result", "of": "relaxed structure and ground state", "method": {"name": "PBE0", "program": "dft", "in_general": "The crystal is relaxed with density functional theory in a plane-wave PAW code, using PBE0, a hybrid functional with a quarter of exact exchange, with spin. DFT starts from a learned potential's guess (PET-MAD or PET-OMat) where that lies near the starting structure, and from the starting structure too where the guess goes far. A few collinear magnetic orders are tried wherever a moment survives, and the relaxation keeps the starting symmetry unless such an order lowers it. All this is at 0 K, for perfectly ordered crystals, without zero-point energy, spin–orbit coupling, a Hubbard U or long-range dispersion forces. Here r²SCAN relaxes each crystal first and searches its magnetic orders. PBE0 then relaxes it again on a coarser k-mesh, and its energy is corrected to the usual mesh by the change that r²SCAN shows between the two. In HSE06, where we tested it, that leaves an error of about 2 meV per atom in an insulator, and up to 20 in a metal. Where both functionals give a crystal no moments and a gap of over 0.15 eV, and r²SCAN shows that the coarser mesh displaces its structure, that is corrected in the same way."}, "notes": ["Its times may leave out other runs that it had begun."], "structure": {"relaxed_in": null, "starting_structure": "a measured one from the Crystallography Open Database", "before_relaxation": {"space_group": "Pm-3m", "cell": {"a": 3.383}, "sites": [["Ho", "1a", 0, 0, 0], ["Ir", "1b", 0.5, 0.5, 0.5]]}}, "notes_on_the_results": {"notes": ["The electrons lost their state as the crystal relaxed in PBE0."]}, "run_times": {"this_calculation": ["r²SCAN single point, 9 runs: from 3 s (2 atoms, 256 k-points, spin-polarised) to 8 s (4 atoms, 1,024 k-points, spin-polarised, light settings) on 4 vCPUs (AMD EPYC), summing to 47 s.", "r²SCAN relaxation, 4 runs (spin-polarised): from 7 s (2 atoms, 2,916 k-points, 4 steps) to 14 s (4 atoms, 486 k-points, 9 steps) on 4 vCPUs (AMD EPYC), summing to 41 s.", "r²SCAN relaxation (4 atoms, 2,744 k-points, spin-polarised, 5 steps): 16 s on 16 vCPUs (AMD EPYC).", "PBE0 single point, 2 runs (spin-polarised): 2.5 min (2 atoms, 1,024 k-points) and 18 min (4 atoms, 512 k-points) on 16 vCPUs.", "PBE0 relaxation, 2 runs (4 atoms, 512 k-points, spin-polarised, 4 steps): 12 to 26 min each on 16 vCPUs (AMD EPYC).", "Together these used 16 vCPU-hours."]}}